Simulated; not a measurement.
{"formula": "Zn2SnSiAs4", "space_group": "I-4", "property": "quasiparticle band gap", "method": {"name": "G₀W₀ from r²SCAN, without phonons or spin–orbit coupling, but for the values that name the coupling", "program": "dft", "known_error": "In our tests on 16 semiconductors with heavy atoms, none an oxide, G₀W₀ from r²SCAN missed the measured band gap by 0.2 eV on average without spin–orbit coupling, and by 0.13 with it."}, "notes": ["Those differ slightly, which adds to the error of any difference between the runs, and can by itself fail a check.", "For the gap with spin–orbit coupling, each band edge is moved as the coupling moves it in r²SCAN.", "The DFT code gives the quasiparticle levels, and our own scripts extrapolate them in plane waves and k-points and interpolate them onto a denser mesh of k-points."], "structure": {"cell": {"a": 5.733, "c": 11.356}, "sites": [["Zn", "2a", 0, 0, 0], ["Zn", "2c", 0, 0.5, 0.25], ["Sn", "2b", 0, 0, 0.5], ["Si", "2d", 0, 0.5, 0.75], ["As", "8g", 0.2297, 0.2454, 0.8672]], "relaxed_in": "r²SCAN", "starting_structure": "a calculated one from the Open Quantum Materials Database"}, "values": {"band_gap_eV": 1.41, "gap_type": "direct", "valence_top_at": "Γ", "conduction_bottom_at": "Γ", "least_direct_gap_eV": 1.41, "numerical_error_eV": 0.06, "quasiparticle_weight_at_valence_top": 0.77, "quasiparticle_weight_at_conduction_bottom": 0.78, "gap_between_the_same_states_in_r²SCAN_eV": 0.98, "gap_between_the_same_states_with_bare_exchange_eV": 6.2, "band_gap_with_spin_orbit_eV": 1.31, "least_direct_gap_with_spin_orbit_eV": 1.31}, "ground_state": {"method": "r²SCAN", "program": "dft", "energy_above_hull_meV_per_atom": 7, "band_gap_eV": 0.98, "band_gap_with_spin_orbit_eV": 0.88, "magnetic_order": "none"}, "notes_on_the_results": {"notes": ["On 75 k-points, with the screening and the empty bands cut off at 100 eV, G₀W₀'s gap is an unconverged 1.47 eV. Extrapolating the mesh, from 32 and 75 points, changes that by +0.04 eV. Extrapolating the basis, by runs with harder PAW files and cutoffs of up to 260 eV on a coarser mesh, and by a remainder that is fitted to higher cutoffs in small cells, changes it by −0.10 eV. The numerical error is about ±0.06 eV, mostly from the basis."]}, "run_times": {"this_property": ["G₀W₀@r²SCAN quasiparticle energies with their ground state, 2 runs (8 atoms, 475 bands, 100 eV screening cutoff): 15 s (4 k-points) and 49 s (32 k-points) on 4 vCPUs (AMD EPYC).", "G₀W₀@r²SCAN quasiparticle energies with their ground state (8 atoms, 75 k-points, 475 bands, 100 eV screening cutoff): 41 s on 16 vCPUs (AMD EPYC).", "G₀W₀@r²SCAN quasiparticle energies with their ground state, 2 runs (8 atoms, 4 k-points): 64 s (519 bands, 105 eV screening cutoff) and 3.0 min (961 bands, 165 eV screening cutoff) on 4 vCPUs (AMD EPYC).", "G₀W₀@r²SCAN quasiparticle energies with their ground state (8 atoms, 4 k-points, 1,839 bands, 260 eV screening cutoff): 4.2 min on 16 vCPUs (AMD EPYC).", "r²SCAN single point with band energies (8 atoms, 128 k-points, bands at 12 k-points): 17 s on 4 vCPUs (AMD EPYC).", "r²SCAN+SOC single point with band energies (8 atoms, 75 k-points, with a search for the band edges over many further k-points): 15 s on 16 vCPUs (AMD EPYC).", "Together these used 1.7 vCPU-hours."]}}